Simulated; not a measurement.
{"formula": "Na2(O2)Cl", "space_group": "C2/m", "property": "magnetic ground state among collinear orders", "method": {"name": "r²SCAN", "program": "dft", "known_error": "On insulators without a U in our tests, it told rightly whether a magnet has a net moment or is an antiferromagnet in 124 of 135, missed measured ordered moments by 0.4 μB on average, and gave an order to 9 of 22 that really have none. Its competing phases and elements may have used any of our builds. Put on one zero, their energies agreed within 0.13 meV per atom in nine of ten, but about one magnetic run in fifty ended in another state."}, "notes": ["The moments are spins alone, and a site's is that within a sphere whose radius is about 0.4 of its atom's shortest bond.", "Where the moments lie on non-metals, the gap in r²SCAN can be far narrower than a hybrid functional's."], "caution": "Some of these results are doubtful; see the notes after them.", "structure": {"cell": {"a": 7.211, "b": 3.889, "c": 6.356, "beta": 108.13}, "sites": [["Na", "4i", 0.2516, 0, 0.7406], ["Cl", "2a", 0, 0, 0], ["O", "4i", 0.4039, 0, 0.4493]], "relaxed_in": "r²SCAN", "starting_structure": "a calculated one from the Alexandria database"}, "values": {"magnetic_order": "ferromagnetic", "kind_of_order_is_decided_in_this_method": false, "net_moment_μB_per_formula_unit": 1.0, "magnetisation_T": 0.14, "site_moments_μB": {"O": 0.32}, "list_of_orders": [{"order": "spins opposed in none of the O–O pairs at 3.16 Å, all at 5.78 Å and none at 6.06 Å", "energy_meV_per_magnetic_atom": -0.1}, {"order": "parallel spins", "energy_meV_per_magnetic_atom": 0}, {"order": "spins opposed in half of the O–O pairs at 3.16 Å, half at 5.78 Å and all at 6.06 Å", "energy_meV_per_magnetic_atom": 1.8}, {"order": "spins opposed in half of the O–O pairs at 3.16 Å, half at 5.78 Å and none at 6.06 Å", "energy_meV_per_magnetic_atom": 1.8}]}, "ground_state": {"method": "r²SCAN", "program": "dft", "energy_above_hull_meV_per_atom": 7}, "notes_on_the_results": {"notes": ["By their coarse meshes of k-points, the list's energies can be several meV off.", "The magnetic order is undecided, since the lowest states are too close to rank with confidence. One of them has opposed spins and no net moment, and the values are for another.", "No state is clearly lower than this one, of those found from eight collinear starts. The list's distances and energies, per O, are from rougher runs with fewer k-points, on the structure relaxed from parallel spins. With the full k-points, and relaxed only where that promised a gain, the best other state lies 0.1 meV per O lower. That is so slight that parallel spins are shown by convention. In the rougher runs, an opposed order at +1.8 meV per O has a gap in r²SCAN that is 0.33 eV wider than parallel spins'. The list leaves out further states, from +4.5 up."]}}